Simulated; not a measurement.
{"formula": "CaCr(CO3)2", "space_group": "P-1", "property": "altermagnetism and spin splitting", "method": {"name": "r²SCAN+U (U = 1 eV on Cr)", "program": "dft", "known_error": "Its classing of a given order agreed with a second analysis for all 137 antiferromagnets in our tests, so it is as sure as the calculated order and structure."}, "notes": ["The remaining notes are on the crystal's structure and ground state.", "In our tests on oxides, the gap in r²SCAN with a U missed measured ones by 0.5 eV on average, and was about as often too wide as too narrow.", "r²SCAN+U can choose the wrong magnetic order, or give one to a crystal that really has none."], "values": {"is_altermagnet": false, "largest_spin_moment_within_a_sphere_μB": 3.16}, "structure": {"cell": {"a": 4.719, "b": 4.952, "c": 5.954, "alpha": 91.68, "beta": 110.49, "gamma": 117.64}, "sites": [["Ca", "1a", 0, 0, 0], ["Cr", "1g", 0, 0.5, 0.5], ["C", "2i", 0.5014, 0.7264, 0.2636], ["O", "2i", 0.2381, 0.4813, 0.2745], ["O", "2i", 0.234, 0.2949, 0.7341], ["O", "2i", 0.4998, 0.0205, 0.757]], "relaxed_in": "r²SCAN+U (U = 1 eV on Cr)", "starting_structure": "a calculated one from the Alexandria database"}, "ground_state": {"method": "r²SCAN+U", "program": "dft", "energy_above_hull_meV_per_atom": 74, "magnetic_order": "antiferromagnetic"}, "notes_on_the_results": {"notes": ["In the calculated order, spins are parallel out to 4.72 Å, and opposed in all of the Cr–Cr pairs at 4.95 Å and in all at 5.01 Å. The real crystal's pattern can be another.", "It isn't an altermagnet, since a translation takes one spin's atoms to the other's, which makes the two spins' bands the same at every k-point. None of the orders that were searched is one."]}}